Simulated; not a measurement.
{"formula": "MnNiAu", "space_group": "Cmcm", "property": "magnetocrystalline anisotropy and orbital moments", "method": {"name": "r²SCAN with spin–orbit coupling, in the projected form, by second variation, summed by tetrahedra", "program": "dft", "known_error": "On 20 ferromagnetic metals in our tests, given their measured structures and orders, it had the measured easy direction for 16 and the anisotropy constant within a factor of two for 10, but another order can reverse its sign. r²SCAN has no unique form for spins that can tilt. On 60 random magnets with small cells, in the DFT code but with smearing, older PAW data and coarser k-meshes, the spin–orbit part in its multicollinear form, which we trust less, differed from the projected form's by a median of 21%, and had the other sign for 6. In the projected form, second variation came within 10% of self-consistent runs for 56 of the 58 of those that had both."}, "notes": ["With so heavy an element, second variation can be a third off a self-consistent result.", "The anisotropy is for 0 K, and includes the dipolar energy. We haven't tested the orbital moments against measurements.", "The remaining notes are on the crystal's structure and ground state.", "r²SCAN can give a metal moments that are too large, or that the real one lacks, and can choose the wrong order.", "r²SCAN's large moments on Mn made several metals' volumes over 5% too large in our tests."], "structure": {"cell": {"a": 3.82, "b": 11.363, "c": 3.907}, "sites": [["Mn", "4c", 0, 0.1013, 0.25], ["Ni", "4c", 0, 0.7486, 0.25], ["Au", "4c", 0, 0.4094, 0.25]], "relaxed_in": "r²SCAN", "starting_structure": "a calculated one from the Alexandria database"}, "values": {"anisotropy_constant_MJ_per_m3": 0.063, "anisotropy_energy_meV_per_magnetic_atom": 0.0084, "hard_axis": "c", "direction_is_clear_of_the_k_point_error": false, "orbital_moments_μB": {"spins along a": {"Mn": 0.01, "Ni": 0.035, "Au": 0.011}, "spins along b": {"Mn": 0.002, "Ni": 0.045, "Au": 0.015}}}, "ground_state": {"method": "r²SCAN", "program": "dft", "energy_above_hull_meV_per_atom": 68, "magnetic_order": "antiferromagnetic"}, "notes_on_the_results": {"notes": ["In the calculated order, spins are parallel out to 2.73 Å, and opposed in all of the Mn–Mn pairs at 3.02 Å and in none at 3.82 Å. The real crystal's pattern can be another.", "Spin–orbit coupling is added to the collinear state by second variation. In r²SCAN the spin moments within atomic spheres are Mn ±3.92, Ni ±0.63, Au ±0.03 μB. The magnetic atoms are taken to be those of Mn and Ni.", "The easiest direction comes out as a. Spins along b cost 0.0084 meV per magnetic atom more, and along c, the hardest, 0.2958. The barrier between the first two is K = 0.063 MJ/m³, to within about 0.034 from the k-points and how they are summed. K is too near its error, so which direction is easier isn't settled.", "In meV per magnetic atom, the energy along b less that along a is made of −0.061 from spin–orbit coupling in second variation with smearing, −0.002 from removing the smearing and +0.072 from the dipolar fields between the atoms (without a sample's shape). Half the change in each element's spin–orbit energy is Mn −0.033, Ni −0.083, Au +0.077. That splits what two elements cause together equally between them, and would add up to the first part if second order were exact. Here the shares add up to −0.039, which is far from it, so they are at best a rough guide to which element causes the anisotropy.", "Orbital moments are means over a site's atoms, projected on orthogonalised (Löwdin) atomic orbitals, in second variation, and positive where parallel to the atom's spin.", "The dipolar part is summed over the spin density of the run without spin–orbit coupling. It leaves out each atom's field on itself, taking an atom to be all the points that lie nearest to it. With touching spheres as the atoms, it would be +0.071 meV per magnetic atom, in place of +0.072.", "In its projected form, r²SCAN sees the spin density only along the direction that is being tested, so a tilt of the spins away from that direction has no exchange field.", "The finest k-mesh has 7,776 points. The directions' energies are summed on it by tetrahedra, which have no smearing but converge more slowly with the k-mesh. The density, the spin and orbital moments and the elements' shares have a Gaussian smearing of 0.1 eV. The PAW data and the cutoff, of 528 eV, are the defaults of the DFT code."]}, "run_times": {"this_property": ["r²SCAN single point (12 atoms, 288 k-points, spin-polarised): 17 s on 8 vCPUs (Intel Xeon).", "NumPy and SciPy, dipolar sum over the spin density: 3 s on 8 vCPUs (Intel Xeon).", "r²SCAN single point with force-theorem magnetic anisotropy, continued from the converged state, 2 runs (12 atoms, 288 k-points, spin-polarised): 4.3 min (2,304-point k-mesh for the non-self-consistent bands) and 10 min (7,776-point k-mesh for the non-self-consistent bands) on 8 vCPUs (Intel Xeon).", "Together these used 2.0 vCPU-hours."]}}